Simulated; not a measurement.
{"formula": "Cu4O3", "space_group": "I4_1/amd", "property": "relaxed structure and ground state", "method": {"name": "RPBE", "program": "dft", "in_general": "The crystal is relaxed with density functional theory in a plane-wave PAW code, using RPBE, a GGA functional, with spin. DFT starts from a learned potential's guess (PET-MAD or PET-OMat) where that lies near the starting structure, and from the starting structure too where the guess goes far. A few collinear magnetic orders are tried wherever a moment survives, and the relaxation keeps the starting symmetry unless such an order lowers it. All this is at 0 K, for perfectly ordered crystals, without zero-point energy, spin–orbit coupling, a Hubbard U or long-range dispersion forces.", "caveats": ["The ground state's runs didn't search the filling of the open d or f shell, so a state of lower energy, perhaps with a gap, may have been missed."]}, "values": {"volume_Å3_per_atom": 12.83, "density_g_per_cm3": 5.59, "formation_energy_eV_per_atom": -0.408, "band_gap_eV": 0.06, "least_direct_gap_eV": 0.29, "magnetic_order": "antiferromagnetic", "net_spin_moment_μB_per_formula_unit": 0.0, "largest_atomic_spin_moment_μB": 0.43}, "structure": {"origin_choice": 2, "cell": {"a": 6.015, "c": 9.934}, "sites": [["Cu", "8c", 0, 0, 0], ["Cu", "8d", 0, 0, 0.5], ["O", "4a", 0, 0.75, 0.125], ["O", "8e", 0, 0.25, 0.1391]], "relaxed_in": "RPBE", "starting_structure": "a measured one from the Crystallography Open Database", "before_relaxation": {"space_group": "I4_1/amd", "origin_choice": 2, "cell": {"a": 5.837, "c": 9.932}, "sites": [["Cu", "8c", 0, 0, 0], ["Cu", "8d", 0, 0, 0.5], ["O", "4a", 0, 0.75, 0.125], ["O", "8e", 0, 0.25, 0.1327]]}}, "measured": ["Measured at an unlisted temperature: a = 5.837 Å and c = 9.932 Å (O’Keeffe and Bovin, American Mineralogist 63, 180, 1978; COD 9000603). The relaxed volume is 6.2% larger. In the measured cell, the relaxed fractional coordinates put every atom within 0.07 Å of its measured place."], "notes_on_the_results": {"notes": ["Relaxed Cu₄O₃: space group I4_1/amd, 14 atoms in the primitive cell, 12.83 Å³ per atom, 5.59 g/cm³", "Neighbours: Cu1 has 4 O (2 at 1.95 and 2 at 2.04 Å) [CuO₄ square, angles 82 to 98°]. Cu2 has 2 O at 1.86 Å (180° apart). O1 has 4 Cu at 1.95 Å. O2 has 4 Cu (2 at 1.86 and 2 at 2.04 Å). The shortest Cu–Cu distance is 3.01 Å.", "Formation energy: −0.408 eV per atom, from fcc Cu (space group Fm-3m) and O₂ molecules.", "Magnetism: antiferromagnetic, with no net moment. Spins are opposed in half of the Cu1–Cu1 pairs at 3.01 Å and in 3/4 at 3.27 Å. The moments within atomic spheres, whose radii are about 0.4 of each atom's shortest bond and so grow with it, are Cu1 ±0.43; O2 ±0.13 and 0.00 μB.", "This is the lowest state found from nine collinear starts. On the structure relaxed from parallel spins, rougher runs with fewer k-points give the states these energies in meV per magnetic atom, by the share of Cu1–Cu1 pairs that are opposed: this order (half at 3.02 Å, 3/4 at 3.27 Å and half at 5.80 Å), −13.4; all at 3.02 Å, half at 3.27 Å and all at 5.80 Å, −10.3; all at 3.02 Å, half at 3.27 Å and none at 5.80 Å, −9.0; half at 3.02 Å, 1/4 at 3.27 Å and half at 5.80 Å, −7.3; parallel (0.3 μB on Cu), 0. With each relaxed and with the full k-points, this state lies 16.4 meV per magnetic atom below parallel spins. The list leaves out further states, from −2.8 up. The atoms that count as magnetic here are half of the Cu.", "This order strains the crystal by up to 0.3% and shifts atoms by up to 0.03 Å, which is averaged out in the structure above.", "Band gap (RPBE): 0.06 eV, indirect. The least direct gap is 0.29 eV. That is in the zone of the magnetic cell, which is twice as large as the crystal's primitive cell and folds its bands."]}, "run_times": {"this_calculation": ["RPBE single point, 8 runs: from 7 s (14 atoms, 200 k-points, light settings) to 56 s (28 atoms, 100 k-points, spin-polarised, light settings) on 4 vCPUs (AMD EPYC), summing to 2.9 min.", "RPBE single point, 7 runs (spin-polarised): from 11 s (14 atoms, 200 k-points, light settings) to 42 s (28 atoms, 108 k-points, light settings) on 16 vCPUs, summing to 3.0 min.", "RPBE relaxation, 3 runs (spin-polarised): from 13 s (14 atoms, 245 k-points, 6 steps) to 56 s (28 atoms, 108 k-points, 4 steps) on 16 vCPUs (Intel Xeon), summing to 2.0 min.", "RPBE single point with band energies, 3 runs (28 atoms, 256 k-points, spin-polarised): from 47 s (bands at 7 k-points) to 3.2 min (bands at 123 k-points) on 16 vCPUs, summing to 4.9 min.", "Together these used 2.8 vCPU-hours."]}}